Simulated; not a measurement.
{"formula": "Ba2LaMnTe5", "space_group": "Cmc2_1", "property": "band gap", "method": {"name": "HSE06, without phonons or spin–orbit coupling, but for the values that name the coupling", "program": "dft", "known_error": "In our tests on eight chalcogenides of divalent manganese, HSE06 missed the measured gap by 0.3 eV on average, and was about 1 eV too narrow in the one oxide."}, "notes": ["Whether the gap is direct is judged in the zone of the magnetic cell, which is twice as large as the crystal's primitive cell and folds its bands.", "HSE06 can hold up moments and open a false gap in a compound that is really a metal, as many with one d electron or a mixed valence are.", "That is with the moments along c, and is only an estimate, since a magnet's band edges may be other states in the two methods.", "The remaining notes are on the crystal's structure and ground state.", "r²SCAN+rVV10 can choose the wrong magnetic order, or give one to a crystal that really has none."], "caution": "The crystal's structure or ground state is in some doubt; see the notes after the results.", "structure": {"cell": {"a": 4.728, "b": 19.282, "c": 14.367}, "sites": [["Ba", "4a", 0, 0.1274, 0], ["Ba", "4a", 0, 0.1182, 0.3399], ["La", "4a", 0, 0.183, 0.6766], ["Mn", "4a", 0, 0.4574, 0.075], ["Te", "4a", 0, 0.0162, 0.6619], ["Te", "4a", 0, 0.3159, 0.3294], ["Te", "4a", 0, 0.3225, 0.0161], ["Te", "4a", 0, 0.3432, 0.6712], ["Te", "4a", 0, 0.5111, 0.9054]], "relaxed_in": "r²SCAN+rVV10", "starting_structure": "a calculated one from the Alexandria database"}, "values": {"band_gap_eV": 0.72, "gap_type": "indirect, but nearly direct", "least_direct_gap_eV": 0.74, "band_gap_with_spin_orbit_eV": 0.65}, "ground_state": {"method": "r²SCAN+rVV10", "program": "dft", "energy_above_hull_meV_per_atom": 73, "band_gap_eV": 0.41, "band_gap_with_spin_orbit_eV": 0.35, "magnetic_order": "antiferromagnetic"}, "notes_on_the_results": {"notes": ["The gap with spin–orbit coupling is HSE06's, less the 0.07 eV that the coupling takes from the gap in r²SCAN+rVV10 on this structure.", "The coupling changes the ground state's gap by at most a third, and on average narrows its direct gaps by under a third of the least one, so the bands are taken not to be inverted by it.", "The remaining notes are on the crystal's structure and ground state.", "Against the structure on which the magnetic orders were first compared, the lowest one's relaxation strains the crystal by up to 1.6% and shifts atoms by up to 0.14 Å.", "The ground state's band edges weren't searched for again with spin–orbit coupling, so its gap with that may be too wide."]}, "run_times": {"this_property": ["HSE06 single point with band energies, 2 runs (36 atoms, 4 k-points, bands at 3 k-points, spin-polarised): 2.9 to 3.0 min each on 32 vCPUs (AMD EPYC).", "PBEsol+U single point, 2 runs (36 atoms, 3 k-points, spin-polarised): 25 to 26 s each on 4 vCPUs (AMD EPYC).", "PBEsol+U search for the lowest filling of the orbitals (36 atoms, 3 k-points, spin-polarised, light settings): 85 s on 4 vCPUs (AMD EPYC).", "Together these used 3.3 vCPU-hours."]}}